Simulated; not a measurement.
{"material": "P-6m2 TaN(10-10) on P6₃/mmc MnSb(10-10)", "family": "joints between two conductors", "design": {"substrate": "MnSb", "film": "TaN P-6m2", "fit": 1}, "method": "One abrupt interface between two stoichiometric slabs in vacuum, at 0 K, with the film strained to the substrate. Indices are on the axes of each space group's standard setting. Each crystal was relaxed beforehand in r²SCAN+rVV10 in VASP. The learned potential PET-MAD ranked its faces and endings, and with D3 chose the arrangement, and but for magnetic metals and some other magnets set the film's thinning and inner displacements and each slab's far face, which DFT holds as they are. r²SCAN+rVV10 in our DFT code (PAW, 480 eV, dipole correction) relaxed up to 6 Å on each side of the interface, and the same atoms of each slab alone, for up to three pairs of endings. The values are those of the pair with the highest work of separation less the cost of its two cuts, which is the potential's less what the bare slabs gain in DFT.", "check_against_measurements": {"summary": "The works were compared with published values for 30 pairs. The 6 pairs of solid elements, whose values rest on estimated surface energies, were 0.27 J/m² off (root mean square), but the 24 of a metal on a carbide, nitride or boride, mostly measured as liquid drops and then raised by 28% (the median by which the solid metals' calculated surface energies exceed their liquids' measured surface tensions), were 1.3 J/m² too high on average, and their differences hardly beat predicting none (1.15 against 1.26 J/m²). The work functions of 41 faces, nearly all of elements, were 0.31 eV off, and 0.11 eV too low on average. Works between other compounds, and the distance, are unchecked. About a fifth of the library was added after this comparison: most of its magnets, ordered alloys and semimetals, every crystal of over 24 atoms, and those with Pr, Nd or a noble gas.", "properties": {"work of separation": {"bar": "missed, with an error in a change of 1.18 J/m², against a bar of 0.45 and 1.44 for predicting no change", "least_change_taken_as_resolved": "1.45 J/m²"}, "contact potential": {"bar": "missed, with an error in a change of 0.41 eV, against a bar of 0.30 and 0.82 for predicting no change", "least_change_taken_as_resolved": "0.45 eV"}}}, "warnings": ["r²SCAN often makes a magnetic metal's moments too large, as it may MnSb's.", "Nothing tests how far the two crystals would react in time, or whether this interface could be grown. Other faces, endings or oxygen contents can give very different values."], "substrate": {"formula": "MnSb", "space_group": "P6_3/mmc", "lattice_lengths_A": [4.125, 4.125, 5.763], "face": "(10-10)", "cells_in_the_ending": 1, "outer_planes_before_relaxing": "Sb, Mn₂ at 1.2 Å, Sb at 2.4 Å", "on_the_relaxed_bare_face": "each element's outermost atom lies at a depth of 0.0 Å for Sb and 1.2 Å for Mn", "bare_work_function_eV": 4.65}, "film": {"formula": "TaN", "space_group": "P-6m2", "lattice_lengths_A": [2.931, 2.931, 2.881], "face": "(10-10)", "cells_in_the_ending": 1, "outer_planes_before_relaxing": "N, Ta at 0.8 Å, N at 2.5 Å", "on_the_relaxed_bare_face": "each element's outermost atom lies at a depth of 0.0 Å for N and 0.6 Å for Ta", "note": "The lattice lengths are the unstrained crystal's, and the bare levels the strained film's.", "bare_work_function_eV": 5.52}, "fit": "6 cells of TaN(10-10) on 2 of MnSb(10-10), with [1-210] along [0001], in 47.5 Å² and 92 atoms; the film is strained by −1.7% and −4.5% in the plane and +1.4% along its normal", "values": {"work_of_separation_J_per_m2": 0.49, "shortest_distance_across_A": 3.15, "contact_potential_eV": 0.87}, "standard_errors": {}, "definitions": {"work_of_separation_J_per_m2": "The energy to part the interface into two relaxed slabs, with the film still strained.", "shortest_distance_across_A": "The shortest distance between an atom of the substrate and one of the film.", "contact_potential_eV": "The film's work function less the substrate's, on the bare faces that join."}, "search": ["the learned potential PET-MAD, with D3's dispersion, relaxed 32 placings, and has a work of separation of 0.42 J/m² for this one", "MnSb ends, before relaxing and in one cell of its face, in Sb, Mn₂ at 1.2 Å, Sb at 2.4 Å", "TaN ends, before relaxing and in one cell of its face, in N, Ta at 0.8 Å, N at 2.5 Å", "the potential has no spin, and was given V in place of Mn", "in the search, magnetic MnSb kept its bulk's structure throughout"], "other_endings": [], "bonding": "shortest distance across 3.15 Å (N–Sb, the film's atom first); contacts within 1.17 times their covalent radii and 0.7 Å of both atoms' shortest: Ta–Sb 2.1 per nm² at 3.38 Å", "magnetism": ["bulk MnSb is ferromagnetic, with 3.8 µB on Mn and 3.7 µB for each formula unit, which came lowest from 6 collinear starts in VASP's r²SCAN before it was relaxed, by 80 meV for each magnetic atom; longer and non-collinear orders weren't tried, and the real crystal's may differ", "in our DFT code's spheres, which differ from VASP's, its magnetic atoms nearest the interface have 3.9 µB on Mn, against 4.0 µB on Mn at the bare face; inside the slab they have 3.8 µB on Mn", "with spins started as in the bulk, the joined cell has 59.3 µB, and its parts 59.3"], "moments_of_the_structures_atoms_bohr_magnetons": [-0.23, 4.0, 4.0, -0.18, -0.17, 3.8, 3.8, -0.17, -0.17, 3.8, 3.8, -0.16, -0.16, 3.91, 3.91, -0.23, -0.23, 4.0, 4.0, -0.18, -0.17, 3.8, 3.8, -0.17, -0.17, 3.79, 3.79, -0.16, -0.15, 3.91, 3.91, -0.22, -0.0, -0.0, -0.0, 0.0, -0.0, -0.0, -0.0, 0.0, -0.0, -0.01, 0.0, -0.0, -0.0, -0.0, 0.0, -0.0, -0.0, -0.0, -0.0, -0.01, -0.0, -0.0, -0.0, -0.0, -0.0, -0.0, -0.0, 0.0, 0.0, -0.01, 0.0, -0.0, -0.0, 0.0, 0.0, -0.0, -0.0, -0.0, 0.0, -0.01, 0.22, -0.0, -0.0, -0.0, 0.0, -0.0, -0.0, -0.0, -0.0, -0.03, -0.22, -0.0, -0.0, 0.0, -0.0, -0.0, -0.0, -0.0, -0.0, -0.03], "structure": {"cell_A": [[0.0, 5.763, 0.0], [-8.249, 0.0, 0.0], [0.0, 0.0, 40.32]], "symbols": "Sb Mn Mn Sb Sb Mn Mn Sb Sb Mn Mn Sb Sb Mn Mn Sb Sb Mn Mn Sb Sb Mn Mn Sb Sb Mn Mn Sb Sb Mn Mn Sb Ta N Ta N Ta N Ta N Ta N Ta N Ta N Ta N Ta N Ta N Ta N Ta N Ta N Ta N Ta N Ta N Ta N Ta N Ta N Ta N Ta N Ta N Ta N Ta N Ta N Ta N Ta N Ta N Ta N Ta N", "substrate_atoms": 32, "positions_from_the_learned_potential_A": [[-4.12, 1.44, 6.85], [-2.06, 0.0, 8.05], [-2.06, 2.88, 8.05], [-0.0, 4.32, 9.24], [-2.06, 1.44, 10.43], [-0.0, 0.0, 11.62], [-0.0, 2.88, 11.62], [-2.06, 4.32, 12.81], [-4.12, 1.44, 14.0], [-2.06, 0.0, 15.19], [-2.06, 2.88, 15.19], [-0.0, 4.32, 16.38], [-2.06, 1.44, 17.57], [-4.12, 0.0, 18.76], [-4.12, 2.88, 18.76], [-2.06, 4.32, 19.95], [-8.25, 1.44, 6.85], [-6.19, 0.0, 8.05], [-6.19, 2.88, 8.05], [-4.12, 4.32, 9.24], [-6.19, 1.44, 10.43], [-4.12, 0.0, 11.62], [-4.12, 2.88, 11.62], [-6.19, 4.32, 12.81], [-8.25, 1.44, 14.0], [-6.19, 0.0, 15.19], [-6.19, 2.88, 15.19], [-4.12, 4.32, 16.38], [-6.19, 1.44, 17.57], [0.0, 0.0, 18.76], [0.0, 2.88, 18.76], [-6.19, 4.32, 19.95], [-7.54, 1.35, 33.47], [-0.67, 5.68, 32.59], [-7.54, 5.67, 30.89], [-0.67, 4.23, 30.02], [-7.54, 1.35, 28.32], [-0.66, 5.67, 27.46], [-7.54, 5.67, 25.75], [-0.67, 4.23, 24.88], [-7.54, 4.23, 23.14], [-0.65, 5.68, 22.47], [-7.54, 4.24, 33.47], [-0.67, 2.79, 32.59], [-7.54, 2.79, 30.89], [-0.67, 1.35, 30.02], [-7.54, 4.23, 28.32], [-0.66, 2.79, 27.46], [-7.54, 2.79, 25.75], [-0.66, 1.35, 24.89], [-7.54, 1.35, 23.11], [-0.65, 2.78, 22.46], [-2.04, 1.35, 33.47], [-3.42, 5.68, 32.59], [-2.04, 5.67, 30.89], [-3.42, 4.23, 30.02], [-2.04, 1.35, 28.32], [-3.41, 5.67, 27.46], [-2.04, 5.67, 25.74], [-3.41, 4.23, 24.88], [-2.04, 4.23, 23.06], [-3.42, 5.68, 22.47], [-2.04, 4.24, 33.47], [-3.42, 2.79, 32.59], [-2.04, 2.79, 30.89], [-3.42, 1.35, 30.02], [-2.04, 4.23, 28.32], [-3.41, 2.79, 27.46], [-2.04, 2.79, 25.74], [-3.42, 1.35, 24.89], [-2.04, 1.35, 23.13], [-3.42, 2.78, 22.47], [-4.79, 1.35, 33.47], [-6.17, 5.68, 32.59], [-4.79, 5.67, 30.89], [-6.17, 4.23, 30.02], [-4.79, 1.35, 28.32], [-6.16, 5.67, 27.46], [-4.79, 5.67, 25.75], [-6.16, 4.23, 24.9], [-4.78, 4.23, 23.15], [-6.16, 5.67, 22.5], [-4.79, 4.24, 33.47], [-6.17, 2.79, 32.59], [-4.79, 2.79, 30.89], [-6.17, 1.35, 30.02], [-4.79, 4.23, 28.32], [-6.16, 2.79, 27.46], [-4.79, 2.79, 25.75], [-6.16, 1.35, 24.9], [-4.78, 1.35, 23.11], [-6.16, 2.79, 22.5]], "relaxed_positions_A": [[-4.12, 1.44, 6.85], [-2.06, 0.0, 8.05], [-2.06, 2.88, 8.05], [0.0, 4.32, 9.24], [-2.06, 1.44, 10.43], [0.0, 0.0, 11.62], [0.0, 2.88, 11.62], [-2.06, 4.32, 12.81], [-4.12, 1.44, 14.0], [-2.06, 0.01, 15.19], [-2.06, 2.87, 15.19], [0.0, 4.32, 16.29], [-2.06, 1.44, 17.66], [-4.12, -0.05, 18.69], [-4.13, 2.93, 18.69], [-2.06, 4.31, 19.87], [-8.25, 1.44, 6.85], [-6.19, 0.0, 8.05], [-6.19, 2.88, 8.05], [-4.12, 4.32, 9.24], [-6.19, 1.44, 10.43], [-4.12, 0.0, 11.62], [-4.12, 2.88, 11.62], [-6.19, 4.32, 12.81], [-8.25, 1.44, 14.0], [-6.19, 0.01, 15.18], [-6.19, 2.87, 15.18], [-4.13, 4.32, 16.29], [-6.19, 1.43, 17.64], [-0.01, -0.05, 18.68], [0.0, 2.93, 18.69], [-6.19, 4.33, 19.81], [-7.54, 1.36, 33.63], [-0.67, 5.68, 32.75], [-7.54, 5.68, 31.05], [-0.67, 4.24, 30.19], [-7.54, 1.36, 28.49], [-0.66, 5.68, 27.62], [-7.54, 5.68, 25.9], [-0.66, 4.24, 25.02], [-7.54, 4.24, 23.29], [-0.66, 5.69, 22.63], [-7.54, 4.24, 33.63], [-0.67, 2.8, 32.75], [-7.54, 2.8, 31.05], [-0.67, 1.36, 30.19], [-7.54, 4.24, 28.49], [-0.66, 2.8, 27.62], [-7.54, 2.8, 25.9], [-0.67, 1.36, 25.03], [-7.54, 1.36, 23.3], [-0.66, 2.79, 22.63], [-2.04, 1.36, 33.63], [-3.42, 5.68, 32.75], [-2.04, 5.68, 31.05], [-3.42, 4.24, 30.19], [-2.04, 1.36, 28.49], [-3.41, 5.68, 27.62], [-2.04, 5.68, 25.89], [-3.41, 4.24, 25.03], [-2.04, 4.24, 23.25], [-3.42, 5.69, 22.63], [-2.04, 4.24, 33.63], [-3.42, 2.8, 32.75], [-2.04, 2.8, 31.05], [-3.42, 1.36, 30.19], [-2.04, 4.24, 28.49], [-3.41, 2.8, 27.62], [-2.04, 2.8, 25.89], [-3.41, 1.36, 25.03], [-2.04, 1.36, 23.29], [-3.42, 2.79, 22.63], [-4.79, 1.36, 33.63], [-6.17, 5.68, 32.75], [-4.79, 5.68, 31.05], [-6.17, 4.24, 30.19], [-4.79, 1.36, 28.49], [-6.16, 5.68, 27.62], [-4.79, 5.68, 25.9], [-6.16, 4.24, 25.04], [-4.79, 4.24, 23.3], [-6.16, 5.69, 22.66], [-4.79, 4.24, 33.63], [-6.17, 2.8, 32.75], [-4.79, 2.8, 31.05], [-6.17, 1.36, 30.19], [-4.79, 4.24, 28.49], [-6.16, 2.8, 27.62], [-4.79, 2.8, 25.9], [-6.16, 1.36, 25.04], [-4.79, 1.36, 23.3], [-6.16, 2.8, 22.65]], "largest_force_eV_per_A": 0.078}, "run_times": ["structure search with the learned potential PET-MAD and D3 (92 atoms): 105 s on 16 vCPUs (AMD EPYC).", "r²SCAN+rVV10 relaxation of a slab in our DFT code, 3 runs (32 to 92 atoms): 40 to 2,130 s each on 16 vCPUs (AMD EPYC).", "r²SCAN+rVV10 single point of a slab in our DFT code, 3 runs (32 to 92 atoms): 36 to 713 s each on 16 vCPUs (AMD EPYC)."]}